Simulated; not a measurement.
{"formula": "C20H36N6NiS2", "space_group": "P-1", "property": "electric field gradients and quadrupole couplings", "method": {"name": "r²SCAN+rVV10", "program": "our DFT code", "known_error": "In our tests on 74 crystals, 83 quadrupole couplings of various elements lay typically 10% from the measured ones, and within 25% four times in five, though small ones can be far off."}, "notes": ["The gradients are for atoms at rest. Vzz is the tensor's principal value of largest size. A coupling is the size of eQVzz/h, for the isotope's tabulated quadrupole moment Q (Stone, IAEA, INDC(NDS)-0833, 2021). A site's number counts its element's sites in the structure's order.", "The gradient at Ni is less sure than the known error says. In our repeats of gradients over 0.3 × 10²¹ V/m² that passed our other checks, our DFT code's and VASP's sizes differed by over a quarter at 17 of 48 sites of Ni and 12 of 44 of Ir, against 4% of all others.", "Our tests had no ²H, and no ¹⁴N in a molecule. Where water or a CH₃, NH₃ or NH₄ group turns, a measured coupling is an average, and can be far smaller.", "The remaining notes are on the crystal's structure and ground state.", "In a crystal of molecules, the gap in r²SCAN+rVV10 was typically 35 to 45% narrower than by G₀W₀ in our tests."], "caution": "Some of these results are doubtful; see the notes after them.", "values": {"sites": {"N1": {"Vzz_1e21_V_per_m2": -4.47, "asymmetry": 0.57, "Vzz_axis": "at 51° to the line to its nearest atom, an H", "isotope": "14N", "quadrupole_coupling_size_MHz": 2.21, "highest_NQR_line_MHz": 1.97}, "N2": {"Vzz_1e21_V_per_m2": -3.07, "asymmetry": 0.68, "Vzz_axis": "at 50° to its shortest bond (to C)", "isotope": "14N", "quadrupole_coupling_size_MHz": 1.51, "highest_NQR_line_MHz": 1.39}, "N3": {"Vzz_1e21_V_per_m2": -4.1, "asymmetry": 0.06, "Vzz_axis": "towards a neighbouring C", "isotope": "14N", "quadrupole_coupling_size_MHz": 2.03, "highest_NQR_line_MHz": 1.55}, "H1": {"Vzz_1e21_V_per_m2": 2.79, "asymmetry": 0.03, "isotope": "2H", "quadrupole_coupling_size_MHz": 0.193, "highest_NQR_line_MHz": 0.146}, "H2": {"Vzz_1e21_V_per_m2": 2.75, "asymmetry": 0.02, "isotope": "2H", "quadrupole_coupling_size_MHz": 0.19, "highest_NQR_line_MHz": 0.143}, "H3": {"Vzz_1e21_V_per_m2": 2.71, "asymmetry": 0.06, "isotope": "2H", "quadrupole_coupling_size_MHz": 0.187, "highest_NQR_line_MHz": 0.143}, "H4": {"Vzz_1e21_V_per_m2": 2.75, "asymmetry": 0.03, "isotope": "2H", "quadrupole_coupling_size_MHz": 0.19, "highest_NQR_line_MHz": 0.144}, "H5": {"Vzz_1e21_V_per_m2": 2.51, "asymmetry": 0.11, "isotope": "2H", "quadrupole_coupling_size_MHz": 0.173, "highest_NQR_line_MHz": 0.135}, "H6": {"Vzz_1e21_V_per_m2": 2.74, "asymmetry": 0.03, "isotope": "2H", "quadrupole_coupling_size_MHz": 0.189, "highest_NQR_line_MHz": 0.143}, "H7": {"Vzz_1e21_V_per_m2": 2.76, "asymmetry": 0.04, "isotope": "2H", "quadrupole_coupling_size_MHz": 0.191, "highest_NQR_line_MHz": 0.145}, "H8": {"Vzz_1e21_V_per_m2": 2.77, "asymmetry": 0.04, "isotope": "2H", "quadrupole_coupling_size_MHz": 0.191, "highest_NQR_line_MHz": 0.146}, "H9": {"Vzz_1e21_V_per_m2": 2.69, "asymmetry": 0.04, "isotope": "2H", "quadrupole_coupling_size_MHz": 0.186, "highest_NQR_line_MHz": 0.142}, "H10": {"Vzz_1e21_V_per_m2": 2.74, "asymmetry": 0.04, "isotope": "2H", "quadrupole_coupling_size_MHz": 0.19, "highest_NQR_line_MHz": 0.144}, "H11": {"Vzz_1e21_V_per_m2": 2.74, "asymmetry": 0.04, "isotope": "2H", "quadrupole_coupling_size_MHz": 0.19, "highest_NQR_line_MHz": 0.144}, "H12": {"Vzz_1e21_V_per_m2": 2.73, "asymmetry": 0.07, "isotope": "2H", "quadrupole_coupling_size_MHz": 0.189, "highest_NQR_line_MHz": 0.145}, "H13": {"Vzz_1e21_V_per_m2": 2.61, "asymmetry": 0.05, "isotope": "2H", "quadrupole_coupling_size_MHz": 0.18, "highest_NQR_line_MHz": 0.137}, "H14": {"Vzz_1e21_V_per_m2": 2.59, "asymmetry": 0.07, "isotope": "2H", "quadrupole_coupling_size_MHz": 0.179, "highest_NQR_line_MHz": 0.137}, "H15": {"Vzz_1e21_V_per_m2": 2.64, "asymmetry": 0.04, "isotope": "2H", "quadrupole_coupling_size_MHz": 0.182, "highest_NQR_line_MHz": 0.139}, "H16": {"Vzz_1e21_V_per_m2": 2.82, "asymmetry": 0.06, "isotope": "2H", "quadrupole_coupling_size_MHz": 0.195, "highest_NQR_line_MHz": 0.149}, "H17": {"Vzz_1e21_V_per_m2": 2.68, "asymmetry": 0.05, "isotope": "2H", "quadrupole_coupling_size_MHz": 0.185, "highest_NQR_line_MHz": 0.141}, "H18": {"Vzz_1e21_V_per_m2": 2.69, "asymmetry": 0.03, "isotope": "2H", "quadrupole_coupling_size_MHz": 0.186, "highest_NQR_line_MHz": 0.141}, "Ni": {"Vzz_1e21_V_per_m2": -14.1, "asymmetry": 0.09, "isotope": "61Ni", "quadrupole_coupling_size_MHz": 55.1, "highest_NQR_line_MHz": 27.6}, "C1": {"Vzz_1e21_V_per_m2": 0.81, "asymmetry": 0.18}, "C2": {"Vzz_1e21_V_per_m2": 0.99, "asymmetry": 0.23}, "C3": {"Vzz_1e21_V_per_m2": 2.77, "asymmetry": 0.17}, "C4": {"Vzz_1e21_V_per_m2": 1.04, "asymmetry": 0.17}, "C5": {"Vzz_1e21_V_per_m2": 2.91, "asymmetry": 0.17}, "C6": {"Vzz_1e21_V_per_m2": 3.05, "asymmetry": 0.33}, "C7": {"Vzz_1e21_V_per_m2": -0.87, "asymmetry": 0.99}, "C8": {"Vzz_1e21_V_per_m2": 4.33, "asymmetry": 0.3}, "C9": {"Vzz_1e21_V_per_m2": -3.43, "asymmetry": 0.03}, "C10": {"Vzz_1e21_V_per_m2": 1.11, "asymmetry": 0.78}, "S": {"Vzz_1e21_V_per_m2": 20.9, "asymmetry": 0.02, "isotope": "33S", "quadrupole_coupling_size_MHz": 35.1, "highest_NQR_line_MHz": 17.5}}}, "structure": {"cell": {"a": 7.205, "b": 7.875, "c": 10.198, "alpha": 70.18, "beta": 86.53, "gamma": 89.63}, "sites": [["N", "2i", 0.0057, 0.979, 0.1939], ["N", "2i", 0.2235, 0.8705, 0.0011], ["N", "2i", 0.2599, 0.251, 0.2202], ["H", "2i", 0.0187, 0.3573, 0.8178], ["H", "2i", 0.0585, 0.1981, 0.5141], ["H", "2i", 0.0303, 0.6501, 0.8922], ["H", "2i", 0.0712, 0.5249, 0.3452], ["H", "2i", 0.0911, 0.0849, 0.1938], ["H", "2i", 0.1475, 0.3725, 0.6597], ["H", "2i", 0.1447, 0.9438, 0.44], ["H", "2i", 0.1652, 0.7069, 0.5035], ["H", "2i", 0.1782, 0.9532, 0.6603], ["H", "2i", 0.2244, 0.6205, 0.7875], ["H", "2i", 0.232, 0.5443, 0.9721], ["H", "2i", 0.2671, 0.1097, 0.7304], ["H", "2i", 0.3626, 0.9369, 0.2484], ["H", "2i", 0.3615, 0.7003, 0.3154], ["H", "2i", 0.4135, 0.8333, 0.8459], ["H", "2i", 0.3961, 0.2863, 0.8359], ["H", "2i", 0.4167, 0.2425, 0.0177], ["H", "2i", 0.4741, 0.5672, 0.1089], ["Ni", "1a", 0, 0, 0], ["C", "2i", 0.0083, 0.3573, 0.7115], ["C", "2i", 0.0833, 0.8177, 0.4394], ["C", "2i", 0.0903, 0.8123, 0.2907], ["C", "2i", 0.1819, 0.6507, 0.8818], ["C", "2i", 0.1829, 0.9871, 0.7553], ["C", "2i", 0.2638, 0.834, 0.8688], ["C", "2i", 0.2945, 0.8157, 0.2419], ["C", "2i", 0.3357, 0.8068, 0.0997], ["C", "2i", 0.3357, 0.2819, 0.3095], ["C", "2i", 0.4896, 0.29, 0.9149], ["S", "2i", 0.4409, 0.3277, 0.4303]], "relaxed_in": "r²SCAN+rVV10", "starting_structure": "a measured one from the Crystallography Open Database"}, "ground_state": {"method": "r²SCAN+rVV10", "program": "our DFT code", "energy_above_hull_meV_per_atom": 119, "magnetic_order": "none"}, "notes_on_the_results": {"notes": ["By Löwdin's projections, N1's p orbital along the axis of Vzz holds 1.53 electrons, and the two across it 1.25 each on average; N2's p orbital along the axis of Vzz holds 1.45 electrons, and the two across it 1.25 each on average; N3's p orbital along the axis of Vzz holds 1.44 electrons, and the two across it 1.25 each on average. These counts move charge from anions to cations, so they compare only between sites with like neighbours, and to about 0.03 electron. In our tests such counts followed large changes of a gradient, but not always those of about 10%.", "Where the asymmetry is near 1, Vzz's sign and axis say little."]}, "run_times": {"this_property": ["Our DFT code, r²SCAN+rVV10 single point with electric field gradients (65 atoms, 72 k-points): 26 s on 16 vCPUs (AMD EPYC).", "Our DFT code, r²SCAN+rVV10 single point (65 atoms, 72 k-points): 26 s on 16 vCPUs (AMD EPYC).", "Together these used 14 vCPU-minutes."]}}